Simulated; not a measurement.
{"formula": "Rb2YPuS4", "space_group": "P2/m", "property": "band gap", "method": {"name": "HSE06, without phonons or spin–orbit coupling", "program": "dft", "known_error": "We have no test on such magnets, and in our tests on four magnetic dioxides of actinides HSE06 missed the measured gap by 0.3 eV on average."}, "notes": ["The least direct gap is taken within one spin.", "Spin–orbit coupling, which is left out, splits a partly filled f shell, and may change this gap markedly.", "Coordinates of k are in the reciprocal axes of the conventional cell.", "The remaining notes are on the crystal's structure and ground state.", "A partly filled 5f shell has several states in r²SCAN, and a calculation can end in one that is up to 0.1 eV per atom above the lowest, with another gap and another ranking of the magnetic orders.", "r²SCAN puts the filled 5f levels of plutonium too high and the empty ones too low, so the real gap may be much wider than r²SCAN's.", "r²SCAN+rVV10 can choose the wrong magnetic order, or give one to a crystal that really has none."], "caution": "The crystal's structure or ground state is in some doubt; see the notes after the results.", "structure": {"cell": {"a": 7.09, "b": 4.117, "c": 7.95, "beta": 107.33}, "sites": [["Rb", "1a", 0, 0, 0], ["Rb", "1e", 0.5, 0.5, 0], ["Y", "1f", 0, 0.5, 0.5], ["Pu", "1g", 0.5, 0, 0.5], ["S", "2m", 0.227, 0, 0.6943], ["S", "2n", 0.2638, 0.5, 0.3049]], "relaxed_in": "r²SCAN+rVV10", "starting_structure": "a calculated one from the Alexandria database"}, "values": {"band_gap_eV": 2.06, "gap_type": "indirect, but nearly direct", "valence_top_at": "Γ", "conduction_bottom_at": "zone-boundary point k = (0.5, 0.5, −0.5)", "least_direct_gap_eV": 2.07, "least_direct_gap_at": "Γ", "band_gap_with_spin_orbit_eV": null}, "ground_state": {"method": "r²SCAN+rVV10", "program": "dft", "energy_above_hull_meV_per_atom": 2, "band_gap_eV": 0.69, "band_gap_with_spin_orbit_eV": 0.62, "magnetic_order": "ferromagnetic", "kind_of_order_is_decided_in_this_method": false}, "notes_on_the_results": {"notes": ["Both edges belong to the majority spin.", "HSE06 with spin–orbit coupling isn't set up here for magnets. The change that the coupling makes in r²SCAN+rVV10 would leave a gap of 1.99 eV, but what it does to this partly filled shell there needn't hold in HSE06.", "The remaining notes are on the crystal's structure and ground state.", "The ground state's moments on plutonium are the spins alone, without the orbital moments that spin–orbit coupling brings. The real moments on plutonium, and their order, may be quite different, or they may vanish.", "The magnetic order is undecided, since the lowest states are too close to rank with confidence.", "The gap depends on the order: in r²SCAN+rVV10 and on the same k-points, another state, with opposed spins and no net moment, has a gap that is 0.30 eV wider."]}, "run_times": {"this_property": ["HSE06 single point with band energies, 2 runs (8 atoms, 45 k-points, bands at 10 k-points, spin-polarised): 4.9 to 5.5 min each on 16 vCPUs (Intel Xeon).", "PBEsol+U single point, 2 runs (8 atoms, 12 k-points, spin-polarised): 7 to 13 s each on 4 vCPUs (Intel Xeon).", "PBEsol+U search for the lowest filling of the orbitals (8 atoms, 12 k-points, spin-polarised, light settings): 29 s on 4 vCPUs (Intel Xeon).", "Together these used 2.8 vCPU-hours."]}}